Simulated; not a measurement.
{"formula": "Sb2Se3", "space_group": "Pnma", "property": "a dopant's or impurity's charge states, levels and formation energy", "of": {"defect": "interstitial Cr"}, "series": ["Guests between the atoms in Sb2Se3 (Pnma)", "Cr between the atoms in different crystals"], "results": {"r²SCAN+rVV10": {"method": {"name": "r²SCAN+rVV10 supercell at one k-point, searched from several starting structures in PBEsol, corrected for its size, and set against HSE06's band edges, with the energies of the states that are stable or nearly so from a larger supercell of 120 atoms at four k-points", "program": "VASP 6.6.1 for the supercells and the alignment of the band edges, and our DFT code for the host's permittivities, gap in HSE06 and competing phases, with our own scripts for the search, the relaxations and the size correction", "known_error": "As it's run here, against 10 measured levels of interstitials (all in Si or Ge), this method was 0.08 eV off on average, or 7% of the gap (18% at worst), where guessing mid-gap is 27% off. Any that it didn't find in the gap (2) count as at its edge. That passed our mark. The tests of the method as it's run here weren't blind: the calculation, and our rules for which values count, were refined after results on those cases had been seen, though nothing was fitted to them. Formation energies were checked only for 8 interstitial 3d metals in Si, and were 0.43 eV (16%) from measured ones on average, and mostly too low.", "formation_energies": "They are VASP's, all lowered by 0.03 eV, which is our DFT code's difference from it on single points at a charge of +3, each with its own elements. That is because VASP's PAW files here are lighter."}, "values": {"host_band_gap_in_HSE06_eV": 1.41, "stable_charges": [3, 2, -1, -3], "further_charges_may_be_stable": true, "transition_levels": [{"charges": "+3/+2", "above_valence_band_eV": 0.85, "below_conduction_band_eV": 0.56}, {"charges": "+2/-1", "above_valence_band_eV": 1.03, "below_conduction_band_eV": 0.39}, {"charges": "-1/-3", "above_valence_band_eV": 1.25, "below_conduction_band_eV": 0.17}], "formation_energy_with_fermi_level_at_valence_band_top_eV": {"+4": -0.77, "+3": -0.85, "+2": 0.01, "+1": 1.1, "0": 2.08, "-1": 3.09, "-2": 4.46, "-3": 5.58, "-4": 7.09}, "formation_energy_with_fermi_level_in_mid_gap_eV": 1.27, "growth_for_these_energies": {"favours_the_defect": "most", "chemical_potentials_from_elements_at_0_K_eV": {"Cr": -1.51}, "in_equilibrium_with": ["elemental Sb", "solid CrSbSe₃ from the Materials Project"]}, "unpaired_electrons": {"+3": 3, "+2": 4, "-1": 3, "-3": 3}}, "bader_charges": {"method": "Bader's partition of r²SCAN+rVV10's density in our DFT code, on VASP's structures and spins, in units of e. They are usually much smaller than formal charges.", "by_the_cell's_charge": {"+3": {"guest": 1.19, "nearest_neighbours": [{"element": "Sb", "count": 1, "mean_charge": 0.84, "in_the_perfect_crystal": 1.0}, {"element": "Se", "count": 5, "mean_charge": -0.71, "in_the_perfect_crystal": -0.68}]}, "+2": {"guest": 1.08, "nearest_neighbours": [{"element": "Sb", "count": 1, "mean_charge": 0.81, "in_the_perfect_crystal": 1.0}, {"element": "Se", "count": 5, "mean_charge": -0.74, "in_the_perfect_crystal": -0.68}]}, "−1": {"guest": 1.01, "nearest_neighbours": [{"element": "Sb", "count": 2, "mean_charge": 0.49, "in_the_perfect_crystal": 1.01}, {"element": "Se", "count": 4, "mean_charge": -0.75, "in_the_perfect_crystal": -0.67}]}, "−3": {"guest": 0.99, "nearest_neighbours": [{"element": "Sb", "count": 2, "mean_charge": 0.46, "in_the_perfect_crystal": 1.01}, {"element": "Se", "count": 4, "mean_charge": -0.78, "in_the_perfect_crystal": -0.66}]}}}, "second_code": {"method": "Our DFT code repeated the stable states in r²SCAN+rVV10 as single points on VASP's structures and spins, with its own PAW files and its own energies of the elements. It then searched each for a lower electronic state, with the spin free and the atoms held. The structures, the band edges, any change in a larger supercell and any hydrogen-like estimate are taken from the first calculation, so those aren't checked.", "levels_above_valence_band": {"(+3/+2)": {"VASP_eV": 0.85, "dft_eV": 0.88, "difference_as_percent_of_the_gap": 2.1}, "(+2/−1)": {"VASP_eV": 1.03, "dft_eV": 1.04, "difference_as_percent_of_the_gap": 1.0}, "(−1/−3)": {"VASP_eV": 1.25, "dft_eV": 1.25, "difference_as_percent_of_the_gap": 0.5}}, "formation_energy_from_the_elements_in_mid_gap": {"VASP_eV": -0.21, "dft_eV": -0.24, "difference_as_percent": -15.5}, "search_by_charge": {"+3": "It found no state more than 0.05 eV lower.", "+2": "It found no state more than 0.05 eV lower.", "−1": "It found no state more than 0.05 eV lower.", "−3": "It found no state more than 0.05 eV lower."}}}, "HSE06": {"method": {"name": "HSE06 supercell at one k-point, with the atoms relaxed from where r²SCAN+rVV10 left them after a search in PBEsol, and corrected for its size, with r²SCAN+rVV10's changes of energy in a larger supercell of 120 atoms at four k-points", "program": "Our DFT code, after the semilocal runs in VASP 6.6.1, with our own scripts for the search, the relaxations and the size correction", "known_error": "As it's run here, against 9 measured levels of interstitials (all in Si or Ge), this method was 0.13 eV off on average, or 12% of the gap (28% at worst), where guessing mid-gap is 26% off. Any that it didn't find in the gap (2) count as at its edge. That missed our pass mark, since it lacked over a fifth of the levels. It gave no value for 1 more. The tests of the method as it's run here weren't blind: the calculation, and our rules for which values count, were refined after results on those cases had been seen, though nothing was fitted to them."}, "values": {"host_band_gap_eV": 1.44, "stable_charges": [3, 2, 0, -1, -3, -4], "further_charges_may_be_stable": true, "transition_levels": [{"charges": "+3/+2", "above_valence_band_eV": 0.64, "below_conduction_band_eV": 0.81}, {"charges": "+2/0", "above_valence_band_eV": 1.17, "below_conduction_band_eV": 0.27}, {"charges": "0/-1", "above_valence_band_eV": 1.25, "below_conduction_band_eV": 0.2}, {"charges": "-1/-3", "above_valence_band_eV": 1.32, "below_conduction_band_eV": 0.13}, {"charges": "-3/-4", "above_valence_band_eV": 1.39, "below_conduction_band_eV": 0.05}], "capture_of_a_carrier": {"check_of_the_relaxation_energy": {"method": "r²SCAN+rVV10 in VASP, on its own structures, corrected for each cell's size", "in_the_first_supercell_at_one_k_point_eV": 0.26, "in_120_atoms_with_four_k_points_eV": 0.32}, "charge_before": 3, "captures": "electron", "zero_phonon_line_eV": 0.81, "relaxation_energy_eV": 0.39, "mean_phonon_energy_meV": 14, "huang_rhys_factor": 27.0, "classical_barrier_to_nonradiative_capture_eV": 0.11, "emission_peak_if_radiative_eV": 0.42, "emission_width_at_300_K_eV": 0.34}}}, "DD-RSH-CAM": {"method": {"name": "DD-RSH-CAM supercell at one k-point, with the atoms relaxed from where r²SCAN+rVV10 left them after a search in PBEsol, and corrected for its size, with r²SCAN+rVV10's changes of energy in a larger supercell of 120 atoms at four k-points", "program": "Our DFT code, after the semilocal runs in VASP 6.6.1, with our own scripts for the search, the relaxations and the size correction", "known_error": "As it's run here, against 9 measured levels of interstitials (all in Si or Ge), this method was 0.23 eV off on average, or 20% of the gap (54% at worst), and mostly too high, where guessing mid-gap is 26% off. Any that it didn't find in the gap (2) count as at its edge. That missed our pass mark, since it lacked over a fifth of the levels. It gave no value for 1 more. The tests of the method as it's run here weren't blind: the calculation, and our rules for which values count, were refined after results on those cases had been seen, though nothing was fitted to them."}, "values": {"host_band_gap_eV": 1.37, "stable_charges": null, "transition_levels": [{"charges": "+3/+2", "above_valence_band_eV": 0.31, "below_conduction_band_eV": 1.06}, {"charges": "+2/0", "above_valence_band_eV": null, "below_conduction_band_eV": null}, {"charges": "0/-2", "above_valence_band_eV": null, "below_conduction_band_eV": null}, {"charges": "-2/-4", "above_valence_band_eV": null, "below_conduction_band_eV": null}], "capture_of_a_carrier": {"check_of_the_relaxation_energy": {"method": "r²SCAN+rVV10 in VASP, on its own structures, corrected for each cell's size", "in_the_first_supercell_at_one_k_point_eV": 0.26, "in_120_atoms_with_four_k_points_eV": 0.32}, "charge_before": 3, "captures": "electron", "zero_phonon_line_eV": 1.06, "relaxation_energy_eV": 0.4, "mean_phonon_energy_meV": 16, "huang_rhys_factor": 24.9, "classical_barrier_to_nonradiative_capture_eV": 0.27, "emission_peak_if_radiative_eV": 0.66, "emission_width_at_300_K_eV": 0.35}}}}, "formation_energy_from_the_elements_in_mid_gap": {"about": "The guest comes from its element at 0 K, and any atom that it replaces returns to its own, so no compound limits their chemical potentials. The Fermi level is in the middle of HSE06's gap, and each method has its own lowest charge there. The elements have r²SCAN's structures and magnetic orders in each method, but for weak moments and moves worth under 0.05 eV, and any change that r²SCAN found in a larger supercell is added in each. Unless it's noted otherwise, the r²SCAN and rev-vdW-DF2 values are VASP's, shifted by our DFT code's difference from it on single points in r²SCAN. The HSE06 value comes from the same code and supercells as its levels, with no dispersion forces. The rev-vdW-DF2 value comes from single points in VASP on r²SCAN's structures and spins, at each charge within 0.5 eV of the lowest in r²SCAN. HSE06's and rev-vdW-DF2's formation energies haven't been checked against measurements. The charge in mid-gap is +3 in r²SCAN+rVV10, +2 in HSE06, +3 in rev-vdW-DF2. HSE06's value rests on elemental Cr, and a hybrid is poorly suited to a magnetic metal.", "r²SCAN+rVV10": {"program": "VASP, shifted towards our DFT code", "charge": 3, "energy_eV": -0.24}, "HSE06": {"program": "our DFT code", "charge": 2, "energy_eV": -0.47, "by_charge_with_fermi_level_at_valence_band_top_eV": {"+3": -2.55, "+2": -1.91, "0": 0.43, "−1": 1.68, "−3": 4.31, "−4": 5.7}}, "rev-vdW-DF2": {"program": "VASP, shifted towards our DFT code", "charge": 3, "energy_eV": 0.19}, "agreement": {"on_the_sign": "they disagree", "spread_eV": 0.66, "spread_as_percent_of_the_mean_size": 220}}, "explaining_quantities": {"about": "These are for the first supercell, and the charges that came out stable, except those whose energy is only an estimate. Each functional relaxes from the last one's structure, and stops once it's predicted to gain under 8 meV more (16 in r²SCAN, after its first step), so distances may be a few hundredths of an Å off its own minimum, or still the last one's. One k-point can split bonds that should be equal, by as much as 6% for a soft centre in a narrow gap, and so a splitting of that size doesn't show a real distortion. A guest's move off its site may be false too. Orbitals are Kohn–Sham ones at the supercell's one k-point, which misses the band edges, and count from that functional's own valence-band top with no correction for the cell's charge, so they aren't transition levels. The nearest atoms needn't all be bonded.", "host_band_edges_on_r²SCAN+rVV10's_structure_with_the_mean_potentials_aligned": {"r²SCAN+rVV10": {"valence_band_top_eV": 0.0, "conduction_band_bottom_eV": 1.09}, "HSE06": {"valence_band_top_eV": -0.21, "conduction_band_bottom_eV": 1.21}}, "host_static_permittivity_in_r²SCAN_principal_values": [12.8, 101.4, 108.6], "r²SCAN+rVV10": {"moments_and_shares": "within VASP's atomic spheres", "by_charge": {"+3": {"nearest_atoms_Å": {"Se": [2.49, 2.57, 2.58, 2.62, 2.63], "Sb": [2.64]}, "largest_move_of_a_host_atom_Å": 0.75, "the_cell's_moment_μB": 3, "moment_on_the_guest_μB": 2.81, "highest_filled_orbital": {"eV": -0.07, "percent_on_the_guest": 4}, "lowest_empty_orbital": {"eV": 0.97, "percent_on_the_guest": 49}}, "+2": {"nearest_atoms_Å": {"Se": [2.51, 2.64, 2.66, 2.71, 2.89], "Sb": [2.65]}, "largest_move_of_a_host_atom_Å": 0.69, "the_cell's_moment_μB": 4, "moment_on_the_guest_μB": 3.31, "highest_filled_orbital": {"eV": 0.61, "percent_on_the_guest": 59}, "lowest_empty_orbital": {"eV": 1.12, "percent_on_the_guest": 50}}, "-1": {"nearest_atoms_Å": {"Se": [2.41, 2.55, 2.64, 2.69], "Sb": [2.8, 2.8]}, "largest_move_of_a_host_atom_Å": 0.99, "the_cell's_moment_μB": 3, "moment_on_the_guest_μB": 2.98, "highest_filled_orbital": {"eV": 0.42, "percent_on_the_guest": 6}, "lowest_empty_orbital": {"eV": 1.3, "percent_on_the_guest": 23}}, "-3": {"nearest_atoms_Å": {"Se": [2.41, 2.53, 2.68, 2.74], "Sb": [2.83, 2.84]}, "largest_move_of_a_host_atom_Å": 1.16, "the_cell's_moment_μB": 3, "moment_on_the_guest_μB": 3.04, "highest_filled_orbital": {"eV": 0.36, "percent_on_the_guest": 5}, "lowest_empty_orbital": {"eV": 1.23, "percent_on_the_guest": 30}}}}, "HSE06": {"moments_and_shares": "Hirshfeld's and Voronoi's, in our DFT code", "by_charge": {"+3": {"nearest_atoms_Å": {"Se": [2.51, 2.58, 2.6, 2.63, 2.63], "Sb": [2.65]}, "largest_move_of_a_host_atom_Å": 0.76, "the_cell's_moment_μB": 3, "moment_on_the_guest_μB": 3.14, "highest_filled_orbital": {"eV": -0.08, "percent_on_the_guest": 1}, "lowest_empty_orbital": {"eV": 1.39, "percent_on_the_guest": 31}}, "+2": {"nearest_atoms_Å": {"Se": [2.51, 2.61, 2.63, 2.72, 3.13], "Sb": [2.68]}, "largest_move_of_a_host_atom_Å": 0.68, "the_cell's_moment_μB": 4, "moment_on_the_guest_μB": 3.7, "highest_filled_orbital": {"eV": 0.09, "percent_on_the_guest": 25}, "lowest_empty_orbital": {"eV": 1.73, "percent_on_the_guest": 1}}, "0": {"nearest_atoms_Å": {"Se": [2.47, 2.53, 2.61, 2.76], "Sb": [2.78, 2.91]}, "largest_move_of_a_host_atom_Å": 1.17, "the_cell's_moment_μB": 4, "moment_on_the_guest_μB": 3.67, "highest_filled_orbital": {"eV": 0.29, "percent_on_the_guest": 25}, "lowest_empty_orbital": {"eV": 1.73, "percent_on_the_guest": 9}}, "-1": {"nearest_atoms_Å": {"Se": [2.42, 2.54, 2.69, 2.72], "Sb": [2.82, 2.84]}, "largest_move_of_a_host_atom_Å": 1.01, "the_cell's_moment_μB": 3, "moment_on_the_guest_μB": 3.44, "highest_filled_orbital": {"eV": 0.43, "percent_on_the_guest": 6}, "lowest_empty_orbital": {"eV": 1.66, "percent_on_the_guest": 17}}, "-3": {"nearest_atoms_Å": {"Se": [2.43, 2.51, 2.74, 2.79], "Sb": [2.85, 2.87]}, "largest_move_of_a_host_atom_Å": 1.19, "the_cell's_moment_μB": 3, "moment_on_the_guest_μB": 3.51, "highest_filled_orbital": {"eV": 0.33, "percent_on_the_guest": 4}, "lowest_empty_orbital": {"eV": 1.48, "percent_on_the_guest": 19}}, "-4": {"nearest_atoms_Å": {"Se": [2.47, 2.49, 2.6], "Sb": [2.85, 2.85]}, "largest_move_of_a_host_atom_Å": 1.66, "the_cell's_moment_μB": 4, "moment_on_the_guest_μB": 3.84, "highest_filled_orbital": {"eV": 0.74, "percent_on_the_guest": 7}, "lowest_empty_orbital": {"eV": 1.84, "percent_on_the_guest": 3}}}}, "DD-RSH-CAM": {"moments_and_shares": "Hirshfeld's and Voronoi's, in our DFT code", "by_charge": {"+3": {"is_settled": false, "nearest_atoms_Å": {"Se": [2.52, 2.6, 2.61, 2.64, 2.65], "Sb": [2.68]}, "largest_move_of_a_host_atom_Å": 0.78, "the_cell's_moment_μB": 3, "moment_on_the_guest_μB": 3.27, "highest_filled_orbital": {"eV": -0.1, "percent_on_the_guest": 1}, "lowest_empty_orbital": {"eV": 1.32, "percent_on_the_guest": 30}}, "+2": {"is_settled": false, "nearest_atoms_Å": {"Se": [2.52, 2.67, 2.68, 2.76, 3.01], "Sb": [2.73]}, "largest_move_of_a_host_atom_Å": 0.71, "the_cell's_moment_μB": 4, "moment_on_the_guest_μB": 3.77, "highest_filled_orbital": {"eV": -0.06, "percent_on_the_guest": 4}, "lowest_empty_orbital": {"eV": 1.66, "percent_on_the_guest": 1}}, "0": {"is_settled": false, "nearest_atoms_Å": {"Se": [2.5, 2.56, 2.64, 2.77], "Sb": [2.83, 2.98]}, "largest_move_of_a_host_atom_Å": 1.23, "the_cell's_moment_μB": 4, "moment_on_the_guest_μB": 3.77, "highest_filled_orbital": {"eV": 0.18, "percent_on_the_guest": 6}, "lowest_empty_orbital": {"eV": 1.67, "percent_on_the_guest": 2}}, "-2": {"is_settled": false, "nearest_atoms_Å": {"Se": [2.54, 2.58, 2.62], "Sb": [2.73, 3.04]}, "largest_move_of_a_host_atom_Å": 1.34, "the_cell's_moment_μB": 4, "moment_on_the_guest_μB": 3.97, "highest_filled_orbital": {"eV": 0.67, "percent_on_the_guest": 6}, "lowest_empty_orbital": {"eV": 1.62, "percent_on_the_guest": 11}}, "-4": {"is_settled": false, "nearest_atoms_Å": {"Se": [2.49, 2.51, 2.65], "Sb": [2.87, 2.88]}, "largest_move_of_a_host_atom_Å": 1.67, "the_cell's_moment_μB": 4, "moment_on_the_guest_μB": 3.91, "highest_filled_orbital": {"eV": 0.79, "percent_on_the_guest": 7}, "lowest_empty_orbital": {"eV": 1.75, "percent_on_the_guest": 1}}}}}, "structure": {"host": {"relaxed_in": "r²SCAN+rVV10", "relaxed_by": "our DFT code", "cell": {"a": 12.011, "b": 3.989, "c": 11.609}, "sites": [["Sb", "4c", 0.0304, 0.25, 0.171], ["Sb", "4c", 0.3552, 0.25, 0.9615], ["Se", "4c", 0.0531, 0.25, 0.6286], ["Se", "4c", 0.2104, 0.25, 0.3061], ["Se", "4c", 0.3721, 0.25, 0.5542]], "starting_structure": "a measured one from the Crystallography Open Database"}, "defect_in_r²SCAN+rVV10": {"supercell_vectors_Å": [[0.0, 0.0, -11.609], [0.0, -11.966, 0.0], [-12.011, 0.0, 0.0]], "the_16_nearest_atoms_from_the_guest_by_charge_Å": {"+3": [["Se", -1.07, 0.03, 2.25], ["Se", 1.67, -1.93, 0.24], ["Se", 1.68, 1.94, 0.22], ["Se", -1.82, -1.76, -0.69], ["Se", -1.8, 1.79, -0.68], ["Sb", 0.69, -0.01, -2.55], ["Sb", -3.28, 0.03, 0.66], ["Sb", 2.88, 0.04, 2.52], ["Se", -0.11, -2.06, -3.88], ["Se", -0.11, 2.06, -3.89], ["Se", 3.16, 0.0, -3.08], ["Sb", 0.72, 4.02, -1.84], ["Sb", 0.7, -4.06, -1.85], ["Se", -0.88, -3.92, 2.24], ["Sb", 4.11, -1.93, -0.86], ["Sb", 4.13, 1.96, -0.85]], "+2": [["Se", -1.12, -0.11, 2.25], ["Se", -1.88, 1.7, -0.73], ["Sb", 0.73, -0.09, -2.55], ["Se", 1.7, -2.03, 0.16], ["Se", 1.87, 1.96, 0.13], ["Se", -1.94, -2.02, -0.74], ["Sb", -3.29, -0.13, 0.61], ["Sb", 2.87, -0.04, 2.41], ["Se", -0.07, 1.95, -3.92], ["Sb", 0.78, 3.9, -1.86], ["Se", -0.08, -2.14, -3.92], ["Se", 3.19, -0.08, -3.14], ["Se", -0.91, 3.86, 2.17], ["Sb", 0.71, -4.14, -1.91], ["Sb", 4.11, -2.0, -0.94], ["Se", -0.96, -4.07, 2.15]], "-1": [["Se", -0.96, 0.01, 2.21], ["Se", 1.41, -0.09, -2.12], ["Se", -1.65, 1.73, -1.13], ["Se", -1.57, -1.89, -1.09], ["Sb", 1.22, -2.4, 0.76], ["Sb", 1.3, 2.37, 0.76], ["Sb", -1.05, -0.09, -3.07], ["Se", 2.32, 1.83, 3.12], ["Se", -0.7, 3.91, 1.79], ["Se", -0.73, -3.95, 1.81], ["Se", 2.32, -2.04, 3.16], ["Sb", 0.86, -0.1, 4.4], ["Se", -4.5, -0.06, 0.96], ["Se", 1.5, 3.94, -1.98], ["Se", 4.36, 1.88, 0.15], ["Se", 4.34, -2.03, 0.16]], "-3": [["Se", -1.05, 0.02, -2.17], ["Se", 1.33, 0.07, 2.15], ["Se", -1.71, -1.74, 1.11], ["Se", -1.63, 1.91, 1.11], ["Sb", 1.29, 2.41, -0.73], ["Sb", 1.3, -2.4, -0.75], ["Sb", -1.16, 0.07, 3.05], ["Se", 2.17, -1.84, -3.17], ["Se", -0.86, -3.92, -1.74], ["Sb", 0.69, 0.1, -4.33], ["Se", 2.18, 2.07, -3.2], ["Se", -0.88, 3.93, -1.8], ["Se", 4.25, -1.86, -0.12], ["Se", 1.41, -3.96, 1.98], ["Se", 4.21, 2.0, -0.13], ["Se", -4.7, 0.08, -1.1]]}}}, "notes": {"on all the methods": ["Charges from +4 to −4 were calculated, in a supercell of 60 atoms whose images lie 11.6 Å apart. There, at one mean-value k-point, away from Γ, VASP relaxed 355 defect structures with PBEsol, and then, with r²SCAN+rVV10, the best at each charge that the defect held. A relaxation stops, often at its first step in the second functional, once it is predicted to gain under 4 meV more in the first or 8 meV in the second (16 after its first step), and that gain is counted. One that runs out of steps may have up to 50 meV left. The size correction (after Kumagai and Oba) uses a static permittivity of 13 to 109 by axis. Of the structures in PBEsol, 216 began from random places, at charges of +4, +3, +2, +1, 0, −1, −2, −3 and −4, and 59 of these came to no usable end. An earlier best structure at each such charge was also relaxed further in PBEsol, towards a tolerance of 0.2 meV. Where PBEsol left other forms near the best there, the lowest few were relaxed in r²SCAN+rVV10 too. Last, 14 in PBEsol began from the best structure of a nearby charge. That stage, with its finds carried to nearby charges, lowered the first supercell's own state by 0.09 eV at +1, 0.33 eV at 0, 0.35 eV at −1, 0.47 eV at −3 and 1.04 eV at −4. Since the first supercell's size can decide between close structures, five more of them, at charges of +2, −3 and −4, were relaxed in r²SCAN+rVV10 in a larger one too. No clearly lower state came of that.", "Only its likeliest places and some random ones were calculated, so a lower one may have been missed.", "A guest that takes a host atom's site, and leaves that atom between the others, can count as this defect too, but the search often misses such forms. The values aren't compared with those of the two as separate defects, which may cost less.", "Only the nearest neighbours are listed, so longer bonds may be left out.", "Every value leaves out spin–orbit coupling, which in r²SCAN+rVV10 narrows the host's gap by 0.09 eV (8%).", "The host was relaxed with its symmetry kept. On a coarser k-mesh that both codes took, VASP's gap with the supercell's PAW files differs from our DFT code's in HSE06 by −0.030 eV (−2.1%), and in DD-RSH-CAM by −0.054 eV (−4.0%). The conduction-band bottom is set by our DFT code's gap, so depths below it from VASP's cells would change by as much against VASP's own.", "DD-RSH-CAM's share of exact exchange comes from the electronic permittivity in r²SCAN, and wasn't made self-consistent. Fitted to the screening in the random-phase approximation on r²SCAN's bands, its inverse range is 1.19 Å⁻¹.", "The search can still miss a lower structure. In 91 settled defects of a random sample, twelve further random starting structures at each charge that they held lowered the least energy at some Fermi level by over 0.1 eV in 11, in r²SCAN's first supercell. The median of those falls was 0.4 eV (17% of the gap), and the largest 1.9 eV. Counting unstable charges too, 27 of 424 states fell by over 0.1 eV. This record's search had one more round than was tested there, and how often that still misses a structure wasn't measured.", "At a charge of +1, 0, −1 and −3, the search's last stage replaced its earlier state, for a gain of under 0.5 eV. That earlier state could still be the lower in a larger supercell or a hybrid.", "To scale any error here, 0.1 eV is 7.1% of this crystal's gap in HSE06. The tests and other runs of ours that the methods' notes cite mostly used earlier builds of the programs."], "on r²SCAN+rVV10": ["Aligned by the mean electrostatic potential, HSE06's valence-band top lies 0.21 eV below r²SCAN+rVV10's, and its conduction-band bottom 0.12 eV above r²SCAN+rVV10's, whose gap is 1.09 eV with the supercell's settings. Unless it is said below, a deep level stays put while those edges move, so its depth changes by that edge's shift.", "With r²SCAN+rVV10, VASP also relaxed the states that are stable or nearly so in a larger supercell, of 120 atoms whose images lie 16.7 Å apart, and corrected them likewise. That changed their energies by +0.14 eV at +4, +0.27 eV at +3, +0.11 eV at +2, 0.00 eV at +1, +0.06 eV at 0, +0.12 eV at −1, +0.08 eV at −2, +0.35 eV at −3 and +0.72 eV at −4. In that cell they and the perfect crystal were last relaxed with four k-points in place of one, which by itself changed their energies by up to 0.03 eV, except that a state with a trapped or a widely spread carrier kept one, and takes that change from a state without it. The results include those changes, while the structures and the relaxation that follows a capture are the first cell's. Any other charge takes the change of the nearest one that was repeated. Counting from the valence-band top, the first cell alone gave (+3/+2) at 1.01 eV; (+2/−1) at 1.02 eV; (−1/−3) at 1.13 eV; (−3/−4) at 1.14 eV. A still larger cell might move (+3/+2), (−1/−3) and the formation energy by up to as much again, either way.", "The level (+2/−1) takes more than one electron at once, but there the charge +1 lies 0.07 eV higher and 0 lies 0.02 eV higher, so near that a negative U isn't shown. The level (−1/−3) takes more than one electron at once (negative U), and there the charge −2 lies 0.13 eV higher.", "At a charge of +3, with three unpaired electrons and 89% of the atoms' spin on one Cr, it has 5 Se at 2.49 to 2.63 Å and 1 Sb at 2.64 Å, and one Sb atom has moved 0.8 Å away from it. At a charge of +2, with four unpaired electrons and 92% of the atoms' spin on one Cr, it has 5 Se at 2.51 to 2.89 Å and 1 Sb at 2.65 Å. At a charge of −1, with three unpaired electrons and 88% of the atoms' spin on one Cr, it has 4 Se at 2.41 to 2.69 Å and 2 Sb at 2.80 Å, and 2 Sb atoms have moved 0.9 to 1.0 Å away from it. At a charge of −3, with three unpaired electrons and 87% of the atoms' spin on one Cr, it has 4 Se at 2.41 to 2.74 Å and 2 Sb at 2.83 Å, and 4 Sb atoms have moved 1.0 to 1.2 Å off their sites.", "From its element at 0 K, whatever else that would form, it costs 1.51 eV less.", "At a charge of +2 the defect can capture a hole from the valence-band top, which frees 0.85 eV. The atoms then move, by 5.5 amu^½ Å in mass-weighted distance, and give 0.42 eV to phonons, so the emission peaks at 0.43 eV. Of that relaxation, 0.16 eV is the correction for the cell's size, mostly for the ions' polarisation beyond it. The motion and its forces are only those within the cell. By the forces that set off that motion, the phonons' mean energy is 15 meV, and so the Huang–Rhys factor is 28. That makes the band 0.19 eV wide at half its height in the cold, and 0.35 eV at 300 K. The two states' parabolas cross 0.11 eV up, which is the classical barrier to capture without light. Any error in HSE06's gap passes into these energies. Stiff modes rule the phonons' mean energy, so the Huang–Rhys factor is a lower bound. This isn't the light of a transition within Cr's own d or f shells, which wasn't calculated. In our tests of an earlier version of this method in GaN, emission peaks were 0.15 to 0.9 eV too low, or 4 to 26% of its gap.", "Where Cr has a partly filled d or f shell, its levels are less sure, since r²SCAN misplaces such a shell. That near the conduction-band bottom, and at so high a charge, (−1/−3) may not lie in the gap at all, given the error of the correction for the cell's size.", "With the Fermi level less than 0.28 eV above the valence-band top its energy is below zero, so it would form until it had pushed the Fermi level back.", "At a charge of +4, where it isn't stable, the last carriers may be the band's own, which only so small a cell holds near the defect.", "The chemical potentials rest on energies at 0 K in r²SCAN+rVV10, by our DFT code, of the elements, the host and any competing phases, each relaxed within its symmetry and searched for lower magnetic states in small cells. Those phases were picked from lists of known and predicted crystals by earlier calculations and learned potentials' estimates, so one may have been missed. Unmeasured cells that seem to be only the host with a little of the guest weren't counted."], "on HSE06": ["Our DFT code then relaxed the perfect cell and ten of the defect's structures in HSE06, on the same lattice but without dispersion forces. The perfect cell's atoms moved by up to 0.03 Å, which gained 0.14 eV, and the defect's structures were given the same moves beforehand. The valence-band top and the gap of 1.44 eV are HSE06's by our DFT code for the crystal's own cell, whose atoms were relaxed likewise, but on a k-mesh and with its symmetry kept. That widened the gap by 0.03 eV.", "At each structure's end our DFT code searched for a lower electronic state, with the net spin free. The atoms were held in that search, so it can miss a state that is lower only once they have moved. For the states that count it found none more than 0.03 eV lower.", "With r²SCAN+rVV10, VASP also relaxed the states that are stable or nearly so in a larger supercell, of 120 atoms whose images lie 16.7 Å apart, and corrected them likewise. That changed their energies by +0.14 eV at +4, +0.27 eV at +3, +0.11 eV at +2, 0.00 eV at +1, +0.06 eV at 0, +0.12 eV at −1, +0.08 eV at −2, +0.35 eV at −3 and +0.72 eV at −4. In that cell they and the perfect crystal were last relaxed with four k-points in place of one, which by itself changed their energies by up to 0.03 eV, except that a state with a trapped or a widely spread carrier kept one, and takes that change from a state without it. HSE06 wasn't run in that cell, and its energies at those charges are given the same changes. A still larger cell might move a level by up to as much again, either way. Any other charge takes the change of the nearest one that was repeated.", "As the Fermi level rises through the gap, the defect's charge goes from +3 to +2, then 0, then −1, then −3, then −4. (+3/+2) lies 0.64 eV above the valence-band top and 0.81 eV below the conduction-band bottom. (+2/0) lies 1.17 eV above the valence-band top and 0.27 eV below the conduction-band bottom. It takes more than one electron at once, but there the charge +1 lies 0.10 eV higher, so near that a negative U isn't shown. (0/−1) lies 1.25 eV above the valence-band top and 0.20 eV below the conduction-band bottom. (−1/−3) lies 1.32 eV above the valence-band top and 0.13 eV below the conduction-band bottom. It takes more than one electron at once, but there the charge −2 lies 0.02 eV higher, so near that a negative U isn't shown. (−3/−4) lies 1.39 eV above the valence-band top and 0.05 eV below the conduction-band bottom.", "Counting from the valence-band top, the study from r²SCAN+rVV10's energies, in HSE06's gap of 1.41 eV on r²SCAN's structure, has (+3/+2) at 0.85 eV; (+2/−1) at 1.03 eV; (−1/−3) at 1.25 eV.", "At a charge of +3, with three unpaired electrons and 91% of the atoms' spin on one Cr, it has 5 Se at 2.51 to 2.63 Å and 1 Sb at 2.65 Å, and one Sb atom has moved 0.8 Å away from it. At a charge of +2, with four unpaired electrons and 91% of the atoms' spin on one Cr, it has 4 Se at 2.51 to 2.72 Å and 1 Sb at 2.68 Å. At a charge of 0, with four unpaired electrons and 88% of the atoms' spin on one Cr, it has 4 Se at 2.47 to 2.76 Å and 2 Sb at 2.78 to 2.91 Å, and one Sb atom has moved 1.2 Å away from it. At a charge of −1, with three unpaired electrons and 85% of the atoms' spin on one Cr, it has 4 Se at 2.42 to 2.72 Å and 2 Sb at 2.83 Å, and 2 Sb atoms have moved 1.0 Å away from it. At a charge of −3, with three unpaired electrons and 84% of the atoms' spin on one Cr, it has 4 Se at 2.43 to 2.79 Å and 2 Sb at 2.86 Å, and 4 Sb atoms have moved 1.0 to 1.2 Å off their sites.", "The defect's own relaxation in HSE06 gained 0.05 eV at +4, 0.03 eV at +3, 0.07 eV at +2, 0.02 eV at +1, 0.10 eV at 0, 0.07 eV at −1, 0.12 eV at −2, 0.11 eV at −3 and 0.13 eV at −4.", "At a charge of +3 the defect can capture an electron from the conduction-band bottom, which frees 0.81 eV. The atoms then move, by 6.9 amu^½ Å in mass-weighted distance, and give 0.39 eV to phonons, so the emission peaks at 0.42 eV. By the forces that set off that motion, the phonons' mean energy is 14 meV, and so the Huang–Rhys factor is 27. That makes the band 0.18 eV wide at half its height in the cold, and 0.34 eV at 300 K. The two states' parabolas cross 0.11 eV up, which is the classical barrier to capture without light. Any error in HSE06's gap passes into these energies. Stiff modes rule the phonons' mean energy, so the Huang–Rhys factor is a lower bound. This isn't the light of a transition within Cr's own d or f shells, which wasn't calculated. This hybrid's light, as it's calculated here, wasn't checked against measurement.", "Where Cr has a partly filled d or f shell, its levels are less sure, since its starting structures and spins come from semilocal functionals, and a hybrid too can misplace such a shell. That near the conduction-band bottom, and at so high a charge, (−1/−3) and (−3/−4) may not lie in the gap at all, given the error of the correction for the cell's size."], "on DD-RSH-CAM": ["Our DFT code then relaxed the perfect cell and ten of the defect's structures in DD-RSH-CAM, on the same lattice but without dispersion forces. The perfect cell's atoms moved by up to 0.03 Å, which gained 0.07 eV, and the defect's structures were given the same moves beforehand. The valence-band top and the gap of 1.37 eV are DD-RSH-CAM's by our DFT code for the crystal's own cell, whose atoms were relaxed likewise, but on a k-mesh and with its symmetry kept. That widened the gap by 0.02 eV. DD-RSH-CAM's share of exact exchange falls from 100% at short range to 7% at long range, which is the inverse of the crystal's electronic permittivity, and is half way between at 0.4 Å.", "At each structure's end our DFT code searched for a lower electronic state, with the net spin free. The atoms were held in that search, so it can miss a state that is lower only once they have moved. For the states that count it found none more than 0.03 eV lower.", "With r²SCAN+rVV10, VASP also relaxed the states that are stable or nearly so in a larger supercell, of 120 atoms whose images lie 16.7 Å apart, and corrected them likewise. That changed their energies by +0.14 eV at +4, +0.27 eV at +3, +0.11 eV at +2, 0.00 eV at +1, +0.06 eV at 0, +0.12 eV at −1, +0.08 eV at −2, +0.35 eV at −3 and +0.72 eV at −4. In that cell they and the perfect crystal were last relaxed with four k-points in place of one, which by itself changed their energies by up to 0.03 eV, except that a state with a trapped or a widely spread carrier kept one, and takes that change from a state without it. DD-RSH-CAM wasn't run in that cell, and its energies at those charges are given the same changes. A still larger cell might move a level by up to as much again, either way. Any other charge takes the change of the nearest one that was repeated.", "As the Fermi level rises through the gap, the defect's charge seems to go from +3 to +2, then 0, then −2, then −4. (+3/+2) lies 0.31 eV above the valence-band top and 1.06 eV below the conduction-band bottom. (+2/0) isn't settled: at a charge of +1, a further electron may well be held like the one before it, but this method can't show by how much. Whatever that state's energy, the charges +2 and 0 cross 1.20 eV above the valence-band top and 0.17 eV below the conduction-band bottom. The charge of 0 may not be stable at all, since the state at a charge of +1 may lie lower. (0/−2) isn't settled, and came out 1.25 eV above the valence-band top and 0.12 eV below the conduction-band bottom. It takes more than one electron at once, but there the charge −1 lies 0.09 eV higher, so near that a negative U isn't shown. (−2/−4) isn't settled, and came out 1.29 eV above the valence-band top and 0.08 eV below the conduction-band bottom. It takes more than one electron at once, but there the charge −3 lies 0.02 eV higher, so near that a negative U isn't shown.", "Counting from the valence-band top, the study from r²SCAN+rVV10's energies, in HSE06's gap of 1.4 eV, has (+3/+2) at 0.85 eV; (+2/−1) at 1.03 eV; (−1/−3) at 1.25 eV. That puts (+3/+2) 0.56 eV, (+2/−1) 0.39 eV and (−1/−3) 0.17 eV below HSE06's conduction-band bottom.", "At a charge of +3, with three unpaired electrons and 89% of the atoms' spin on one Cr, it has 5 Se at 2.52 to 2.65 Å and 1 Sb at 2.68 Å, and one Sb atom has moved 0.8 Å away from it. At a charge of +2, with four unpaired electrons and 93% of the atoms' spin on one Cr, it has 5 Se at 2.52 to 3.01 Å and 1 Sb at 2.73 Å, and one Sb atom has moved 0.7 Å away from it. At a charge of 0, with four unpaired electrons and 92% of the atoms' spin on one Cr, it has 4 Se at 2.50 to 2.77 Å and 2 Sb at 2.83 to 2.98 Å, and one Sb atom has moved 1.2 Å away from it. At a charge of −2, with four unpaired electrons and 90% of the atoms' spin on one Cr, it has 3 Se at 2.54 to 2.62 Å and 2 Sb at 2.73 to 3.04 Å, and one Sb atom has moved 1.3 Å away from it. At a charge of −4, with four unpaired electrons and 92% of the atoms' spin on one Cr, it has 3 Se at 2.49 to 2.65 Å and 2 Sb at 2.88 Å, and one Sb atom has moved 1.7 Å away from it.", "The defect's own relaxation in DD-RSH-CAM gained 0.04 eV at +4, 0.03 eV at +3, 0.06 eV at +2, 0.05 eV at +1, 0.20 eV at 0, 0.10 eV at −1, 0.21 eV at −2, 0.15 eV at −3 and 0.13 eV at −4.", "At a charge of +3 the defect can capture an electron from the conduction-band bottom, which frees 1.06 eV. The atoms then move, by 6.2 amu^½ Å in mass-weighted distance, and give 0.40 eV to phonons, so the emission peaks at 0.66 eV. Of that relaxation, 0.03 eV is the correction for the cell's size, mostly for the ions' polarisation beyond it. The motion and its forces are only those within the cell. By the forces that set off that motion, the phonons' mean energy is 16 meV, and so the Huang–Rhys factor is 25. That makes the band 0.19 eV wide at half its height in the cold, and 0.35 eV at 300 K. The two states' parabolas cross 0.27 eV up, which is the classical barrier to capture without light. Any error in DD-RSH-CAM's gap passes into these energies. Stiff modes rule the phonons' mean energy, so the Huang–Rhys factor is a lower bound. This isn't the light of a transition within Cr's own d or f shells, which wasn't calculated. This hybrid's light, as it's calculated here, wasn't checked against measurement.", "Where Cr has a partly filled d or f shell, its levels are less sure, since its starting structures and spins come from semilocal functionals, and a hybrid too can misplace such a shell. That near the conduction-band bottom, and at so high a charge, (0/−2) and (−2/−4) may not lie in the gap at all, given the error of the correction for the cell's size.", "These further numbers aren't settled. By DD-RSH-CAM's own states, at +4, +3, +2, +1, 0, −1, −2, −3 and −4, (+2/+1) lies 0.05 eV inside the conduction band."]}, "run_times": ["HSE06 single point, with a search for lower states, in our DFT code, 2 runs (60 to 61 atoms): 387 to 1,485 s each on 8 vCPUs (AMD EPYC, Intel Xeon).", "HSE06 relaxation, with a search for lower states, in our DFT code, 12 runs (60 to 61 atoms): 523 to 3,199 s each on 8 vCPUs (Intel Xeon).", "HSE06 band edges of the host in our DFT code, 2 runs (20 atoms): 50 to 68 s each on 16 vCPUs (Intel Xeon).", "HSE06 relaxation of the host's own cell in our DFT code (20 atoms): 90 s on 8 vCPUs (AMD EPYC).", "DD-RSH-CAM single point, with a search for lower states, in our DFT code, 2 runs (60 to 61 atoms): 959 to 2,744 s each on 8 vCPUs (Intel Xeon).", "DD-RSH-CAM relaxation, with a search for lower states, in our DFT code, 11 runs (60 to 61 atoms): 740 to 7,086 s each on 8 vCPUs (Intel Xeon).", "DD-RSH-CAM band edges of the host in our DFT code, 2 runs (20 atoms): 86 to 98 s each on 16 vCPUs (AMD EPYC, Intel Xeon).", "DD-RSH-CAM relaxation of the host's own cell in our DFT code (20 atoms): 147 s on 8 vCPUs (AMD EPYC).", "HSE06 single point of a reference in our DFT code (2 atoms): 29 s on 8 vCPUs (AMD EPYC).", "r²SCAN+rVV10 single point, with a search for lower states, in our DFT code, 5 runs (60 to 61 atoms): 295 to 439 s each on 8 vCPUs (Intel Xeon).", "r²SCAN+rVV10 single point of a reference in our DFT code (2 atoms): 6 s on 8 vCPUs (AMD EPYC)."]}